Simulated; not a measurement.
{"formula": "MnAsO4", "space_group": "P2_1/c", "property": "a calculation that gave no result", "of": {"calculation": "magnetocrystalline anisotropy", "settings": {"functional": "r2SCAN", "self-consistent": false}}, "method": {"name": "magnetocrystalline anisotropy, for the crystal as relaxed in r²SCAN+U (U = 1.7 eV on Mn)", "program": "dft"}, "notes": ["The remaining notes are on the crystal's structure and ground state.", "In our tests on oxides, the gap in r²SCAN with a U missed measured ones by 0.5 eV on average, and was about as often too wide as too narrow.", "r²SCAN+U can choose the wrong magnetic order, or give one to a crystal that really has none."], "structure": {"cell": {"a": 4.806, "b": 8.964, "c": 7.993, "beta": 122.96}, "sites": [["Mn", "2a", 0, 0, 0], ["Mn", "2d", 0.5, 0, 0.5], ["As", "4e", 0.1825, 0.18, 0.7186], ["O", "4e", 0.1438, 0.1303, 0.2273], ["O", "4e", 0.1734, 0.6238, 0.9871], ["O", "4e", 0.2458, 0.1225, 0.9367], ["O", "4e", 0.4871, 0.6209, 0.7858]], "relaxed_in": "r²SCAN+U (U = 1.7 eV on Mn)", "starting_structure": "a measured one from the Crystallography Open Database"}, "ground_state": {"method": "r²SCAN+U", "program": "dft", "energy_above_hull_meV_per_atom": 0, "magnetic_order": "ferromagnetic"}, "notes_on_the_results": {"notes": ["The anisotropy is not settled, since the spins' response to spin–orbit coupling comes out unstable. An unstable response may be the method's fault, or the calculated collinear order may be no minimum."]}, "run_times": {"this_calculation": ["r²SCAN single point with force-theorem magnetic anisotropy, stopped by an error, 3 runs (24 atoms, 45 k-points, spin-polarised): 37 to 70 s each on 16 vCPUs (AMD EPYC), summing to 2.4 min."]}}